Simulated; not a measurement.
{"formula": "Rb3AsO4", "space_group": "Pnma", "property": "surface energy and band edges", "of": {"face": "(0 1 0)", "termination": "Rb, with O at 0.69 Å beneath it as cut"}, "method": {"name": "r²SCAN on a slab, with HSE06 for the band edges that are marked so", "program": "dft", "known_error": "In our tests on ten faces, ionisation energies were on average 0.4 eV off in HSE06 and 0.8 in r²SCAN, and up to 1.1 and 1.7 too low (MgO), and seven faces' affinities 0.3 and 0.4 eV off on average, and up to 0.9 and 1.2; the surface energy is untested."}, "notes": ["The band edges are the crystal's own, and leave out the face's states in the gap.", "The cut parts a slightly buckled plane of atoms, and a face that ends in the whole plane can have very different values.", "The cut breaks 21.1 Rb–O (2.91 to 3.19 Å) bonds per nm², for the two new faces together.", "The slab is bare and stoichiometric. A learned potential (PET-OMat) chose its cut and starting positions, from which r²SCAN relaxed it, with its middle held. A reconstruction may have been missed.", "The remaining notes are on the crystal's structure and ground state.", "The gap in r²SCAN is typically 20 to 30% too narrow, by our tests."], "caution": "The crystal's structure or ground state is in some doubt; see the notes after the results.", "structure": {"cell": {"a": 11.938, "b": 8.595, "c": 6.365}, "sites": [["Rb", "4c", 0.0701, 0.25, 0.138], ["Rb", "8d", 0.1446, 0.007, 0.696], ["As", "4c", 0.3859, 0.25, 0.7805], ["O", "4c", 0.266, 0.25, 0.925], ["O", "4c", 0.4962, 0.25, 0.9506], ["O", "8d", 0.1092, 0.5874, 0.1294]], "relaxed_in": "r²SCAN", "starting_structure": "a calculated one from the Materials Cloud three-dimensional crystals database, as copied in the data set Massive Atomic Diversity", "slab": {"atoms": 96, "thickness_A": 25.8, "surface_cell": {"a": 6.37, "b": 11.94, "gamma": 90.0}}}, "values": {"surface_energy_J_per_m2": 0.37, "ionisation_energy_eV": 4.26, "electron_affinity_eV": 0.09, "ionisation_energy_hse06_eV": 5.09, "electron_affinity_hse06_eV": -0.13, "filled_surface_states_above_valence_top_eV": 0.18, "tensile_surface_stress_averaged_over_directions_N_per_m": 0.4, "outer_atoms_move_out_from_slab_middle_A": {"Rb": -0.22}}, "ground_state": {"method": "r²SCAN", "program": "dft", "energy_above_hull_meV_per_atom": 0, "magnetic_order": "none"}, "notes_on_the_results": {"notes": ["The remaining notes are on the crystal's structure and ground state.", "Only estimates put some other structures of this formula higher, so one may still be lower. They rest partly on a stored DFT result in the DFT code's r²SCAN+rVV10, shifted by a fit to the scale of the DFT code's r²SCAN, and partly on a structure that a learned potential relaxed, and DFT didn't."]}, "run_times": {"this_property": ["The learned potential PET-OMat, first guess at the structure, which DFT may not use (32 atoms): 8 s on 4 vCPUs (Intel Xeon).", "The learned potential PET-OMat, screening and relaxations of candidate slabs, 3 runs (at most 128 atoms): from 1.8 min (1 face) to 14 min (12 faces) on 16 vCPUs (AMD EPYC), summing to 19 min.", "r²SCAN relaxation in a fixed cell, 6 runs (cell with vacuum): from 12 s (32 atoms, 6 k-points, 5 steps) to 1.7 min (64 atoms, 6 k-points, 6 steps) on 16 vCPUs, summing to 6.1 min.", "r²SCAN single point, 7 runs (cell with vacuum): from 16 s (64 atoms, 8 k-points) to 69 s (96 atoms, 4 k-points) on 16 vCPUs, summing to 5.8 min.", "r²SCAN single point, 5 runs (32 atoms): from 24 s (36 k-points) to 43 s (20 k-points) on 4 vCPUs, summing to 2.7 min.", "r²SCAN single point with band energies, 3 runs (cell with vacuum): from 54 s (64 atoms, 12 k-points, bands at 16 k-points) to 2.4 min (128 atoms, 4 k-points, bands at 12 k-points) on 16 vCPUs, summing to 4.7 min.", "r²SCAN single point with band energies, 2 runs (32 atoms, bands at 1 k-point): 24 s (12 k-points) and 31 s (18 k-points) on 4 vCPUs (Intel Xeon).", "HSE06 single point with band energies (32 atoms, 12 k-points, bands at 1 k-point): 42 s on 32 vCPUs (Intel Xeon).", "HSE06 single point, 3 runs (4 k-points, cell with vacuum): from 41 s (32 atoms) to 4.0 min (96 atoms) on 16 vCPUs, summing to 6.9 min.", "Together these used 12 vCPU-hours.", "These runs were for 3 cuts of its faces together."]}}